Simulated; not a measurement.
{"formula": "LiMo6Cl13", "space_group": "P-1", "property": "refractive index and optical absorption", "method": {"name": "r²SCAN+U by independent particles, moved to HSE06's gap, without excitons, local fields, phonons or spin–orbit coupling", "program": "dft", "known_error": "In our tests on 54 crystals with direct gaps over 1.2 eV, it missed the refractive index measured below the gap by 3% on average, while Abbe numbers were about a quarter too high, and absorption near the edge was often only half the measured."}, "notes": ["The onsets share the error of HSE06's gap. We have no test on such crystals, and in our tests on other compounds of early transition metals HSE06 was usually wider than the measured gap, mostly an edge of absorption, by 0.4 to 1.0 eV.", "Coordinates of k are in the reciprocal axes of the conventional cell.", "The remaining notes are on the crystal's structure and ground state.", "A U works against bonds between atoms of Mo or W, and favours moments in their place. There are such bonds in this crystal, whose energy above the hull may therefore be much too high, unless the competing phases have them too.", "In our tests on five chlorides and bromides, the gap in r²SCAN with a U was up to 1.5 eV too narrow."], "caution": "The crystal's structure or ground state is in some doubt; see the notes after the results.", "structure": {"cell": {"a": 9.209, "b": 9.178, "c": 14.057, "alpha": 98.14, "beta": 108.66, "gamma": 102.86}, "sites": [["Li", "2i", 0.0842, 0.328, 0.262], ["Mo", "2i", 0.317, 0.0363, 0.4184], ["Mo", "2i", 0.3355, 0.4164, 0.0409], ["Mo", "2i", 0.3642, 0.5751, 0.9053], ["Mo", "2i", 0.3946, 0.7938, 0.4675], ["Mo", "2i", 0.4389, 0.0297, 0.6118], ["Mo", "2i", 0.4461, 0.3217, 0.9025], ["Cl", "2i", 0.0766, 0.0855, 0.3106], ["Cl", "2i", 0.121, 0.3088, 0.0989], ["Cl", "2i", 0.1598, 0.3195, 0.8548], ["Cl", "2i", 0.1646, 0.8652, 0.4996], ["Cl", "2i", 0.188, 0.6709, 0.7763], ["Cl", "2i", 0.2648, 0.6645, 0.0412], ["Cl", "2i", 0.2558, 0.5198, 0.4184], ["Cl", "2i", 0.2817, 0.8089, 0.2836], ["Cl", "2i", 0.3624, 0.2563, 0.5577], ["Cl", "2i", 0.3652, 0.0735, 0.7697], ["Cl", "2i", 0.4196, 0.175, 0.0356], ["Cl", "2i", 0.4861, 0.2049, 0.3455], ["Cl", "2i", 0.4778, 0.4822, 0.7776]], "relaxed_in": "r²SCAN+U (U = 2.7 eV on Mo)", "starting_structure": "a calculated one from the Materials Project"}, "values": {"refractive_index_at_long_wavelengths": 2.24, "electronic_permittivity": 5.04, "refractive_index_at_589_nm": 2.4, "refractive_index_at_589_nm_by_polarisation": {"at 46° from a": 2.38, "at 35° from b": 2.4, "at 42° from c": 2.41}, "birefringence_at_long_wavelengths": 0.026, "birefringence_at_589_nm": 0.035, "abbe_number": 10, "onset_of_direct_absorption_at_1_per_μm_eV": 3.65, "onset_above_band_gap_eV": 0.02, "onset_of_direct_absorption_at_10_per_μm_eV": 3.71, "direct_absorption_at_589_nm_per_μm": 0, "efficiency_of_an_ideal_solar_cell_0.5_μm_thick_by_direct_absorption_percent": 0.7}, "ground_state": {"method": "r²SCAN+U", "program": "dft", "energy_above_hull_meV_per_atom": 289, "magnetic_order": "none"}, "notes_on_the_results": {"notes": ["Every transition is moved up by 0.49 eV, which makes the least direct gap 3.65 eV, as in HSE06. That is also its band gap, to within 0.02 eV.", "The transition across r²SCAN+U's least direct gap, at a point near k = (0.18, 0.36, −0.37), is weak: its Kane energy 2|p|²/m is 0.02 eV, as a mean over polarisations. That is summed over the 2 transitions within about 0.03 eV of the lowest. The first transition at that point whose mean Kane energy is 1 eV or more lies 0.22 eV higher. But absorption is strong just above that gap, so the transition across the least direct gap doesn't describe the edge.", "The polarisations' onsets lie close together: their spread, from where one reaches 1 per μm to where all do, is 0.03 eV.", "Up to 11 eV, the mean ε₂, smoothed by 0.1 eV, has peaks of 13 at 4.2 eV, 5.2 at 7.5 eV and 3.6 at 9.2 eV.", "The remaining notes are on the crystal's structure and ground state.", "The crystal's relaxation moved far from the starting structure.", "The lowest calculated mixture of competing phases rests on the fitted energy of Mo, with which that metal's compounds are usually off by 0.1 eV for each of its atoms, and seldom by over 0.3. Alloys and other metal-rich compounds of Mo are left out in r²SCAN+U, and one of them might lower the mixture."]}, "run_times": {"this_property": ["HSE06 single point with band energies (40 atoms, 6 k-points, bands at 7 k-points): 60 s on 32 vCPUs (AMD EPYC).", "r²SCAN+U single point with independent-particle optics (40 atoms, 48 k-points, 429 bands, k·p interpolation between the k-points): 3.0 min on 16 vCPUs (AMD EPYC).", "r²SCAN+U single point with independent-particle optics (40 atoms, 48 k-points, 1 k-point for the optics, 142 empty bands): 2.0 min on 16 vCPUs (AMD EPYC).", "Together these used 1.9 vCPU-hours."]}}